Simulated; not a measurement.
{"formula": "Bi3(TeO6)(BO3)", "space_group": "P6_3", "property": "point defect", "of": {"defect": "Si on B's site"}, "method": {"name": "HSE06 supercell at one k-point, with the atoms held where r²SCAN left them after a search in PBEsol, and corrected for its size", "program": "VASP 6.6.1, with our DFT code for the band gap and the permittivities, and pydefect 0.10.1 for the correction", "known_error": "Twenty donors' levels were 0.13 eV from measured ones on average, but the eight deeper than 0.1 eV were 0.3 off and the worst 1.2."}, "notes": ["Charges from +1 to −1 were calculated, in a supercell of 84 atoms whose images lie 10.6 Å apart. There, at one mean-value k-point, away from Γ, VASP relaxed ten defect structures with PBEsol, and then, with r²SCAN, the best at each charge that the defect held. A relaxation stops, often at its first step in the second functional, once it is predicted to gain under 4 meV more in the first or 8 meV in the second, and that gain is counted. One that runs out of steps may have up to 50 meV left. The size correction (after Kumagai and Oba) uses a static permittivity of 18 to 44 by axis.", "Only the nearest neighbours are listed, so longer bonds may be left out.", "In such a compound of Bi, HSE06's gap may be too wide as well as too narrow, and the levels' depths err with it.", "The remaining notes are on the crystal's structure and ground state.", "With spin–orbit coupling a gap in r²SCAN is usually too narrow, so it needn't be nearer the real one than the gap without."], "values": {"host_band_gap_eV": 4.03, "stable_charges": [1, -1], "transition_levels": [{"charges": "+1/-1", "above_valence_band_eV": 2.87, "below_conduction_band_eV": 1.16}]}, "structure": {"cell": {"a": 8.798, "c": 5.87}, "sites": [["Bi", "6c", 0.0491, 0.3466, 0], ["B", "2a", 0, 0, 0.1851], ["Te", "2b", "1/3", "2/3", 0.5275], ["O", "6c", 0.079, 0.1799, 0.6798], ["O", "6c", 0.1249, 0.5842, 0.7161], ["O", "6c", 0.2141, 0.7538, 0.3395]], "relaxed_in": "r²SCAN", "starting_structure": "a measured one from the Crystallography Open Database"}, "ground_state": {"method": "r²SCAN", "program": "our DFT code", "energy_above_hull_meV_per_atom": 0, "magnetic_order": "none"}, "notes_on_the_results": {"notes": ["VASP then ran HSE06 on three of the defect's structures and on the perfect cell, with the atoms held. Those are the states that were stable in r²SCAN or might become so, and the hybrid hasn't tested any other charge. The valence-band top is the perfect cell's highest level, moved by r²SCAN's step from its k-point to the true top, and the gap of 4.0 eV is HSE06's by our DFT code. These values leave out spin–orbit coupling, which narrows the ground state's gap by 0.45 eV.", "As the Fermi level rises through the gap, the defect's charge goes from +1 to −1. (+1/−1) lies 2.87 eV above the valence-band top and 1.16 eV below the conduction-band bottom. It takes more than one electron at once (negative U), and there the charge 0 lies 0.21 eV higher.", "Counting from the valence-band top, the study from r²SCAN's energies, in the same gap, has (+1/−1) at 2.82 eV.", "At a charge of +1, it has 3 O at 1.56 Å, where B had 3 O at 1.37 Å. At a charge of −1, it has 3 O at 1.65 Å, where B had 3 O at 1.37 Å, and lies 0.5 Å off the site.", "The remaining notes are on the crystal's structure and ground state.", "Without spin–orbit coupling, a wide gap in r²SCAN of an oxide of Bi is typically within about 10% of the measured edge of absorption."]}, "run_times": {"this_property": ["Our DFT code, HSE06 single point with band energies (28 atoms, 36 k-points, bands at 4 k-points): 3.6 min on 16 vCPUs (AMD EPYC).", "Our DFT code, r²SCAN single point with band energies (28 atoms, 80 k-points, bands at 4 k-points): 34 s on 4 vCPUs (AMD EPYC).", "Our DFT code, r²SCAN DFPT Γ-point phonons, permittivity and Born charges with their ground state (28 atoms, 36 k-points, further k-points of its own for the field's response): 1.8 min on 16 vCPUs (AMD EPYC).", "pydefect, finite-size charge corrections, 11 runs: 2 to 3 s each on 4 vCPUs, summing to 28 s.", "Its runs, timed or not, include those on the perfect crystal, and the semilocal search for the defect's structures."]}}